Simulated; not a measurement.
{"formula": "LaEuPt2", "space_group": "Amm2", "property": "Bader charges", "method": {"name": "r²SCAN, with Bader's analysis of the density", "program": "our DFT code", "known_error": "In our tests on over 100 crystals, our DFT code's and VASP's mean charges of an element differed by 0.01 e in the median, and by about 0.3 e at most, in perchlorates, where our DFT code's match a calculation with all the electrons."}, "notes": ["A Bader charge is not an oxidation state: in a salt it's usually smaller, and in an alloy it also counts how the atoms share the space.", "Our own script averages the atoms' charges, and gives any maximum of the density on a bond between two like atoms of a non-metal or metalloid to those atoms.", "Electrons between the atoms, as in an electride, count as an atom's unless the density has a maximum there.", "The values leave out spin–orbit coupling.", "The remaining notes are on the crystal's structure and ground state.", "r²SCAN puts Eu's filled 4f levels too high, which narrows the gap of a compound of divalent Eu or closes it, and its volume can be 5% too small. It also binds trivalent Eu too weakly, by about 0.6 eV for each Eu atom beyond its usual error, in our test against measurement.", "r²SCAN can choose the wrong magnetic order in a metal."], "caution": "The crystal's structure or ground state is in some doubt; see the notes after the results.", "structure": {"cell": {"a": 4.447, "b": 4.02, "c": 11.084}, "sites": [["La", "2a", 0, 0, 0], ["Eu", "2b", 0.5, 0, 0.2756], ["Pt", "2a", 0, 0, 0.7252], ["Pt", "2b", 0.5, 0, 0.552]], "relaxed_in": "r²SCAN", "starting_structure": "a calculated one from the Open Quantum Materials Database"}, "values": {"mean_charges_e": {"La": 1.53, "Eu": 1.33, "Pt": -1.43}, "mean_basin_volumes_Å3": {"La": 21.9, "Eu": 19.4, "Pt": 28.9}}, "ground_state": {"method": "r²SCAN", "program": "our DFT code", "energy_above_hull_meV_per_atom": 0, "magnetic_order": "ferromagnetic"}, "notes_on_the_results": {"notes": ["The remaining notes are on the crystal's structure and ground state.", "Spin–orbit coupling takes the ground state's density of states at the Fermi level from 0.72 to 0.87 per eV per atom. So large a change may come from a sharp peak, and is then unreliable."]}, "run_times": {"this_property": ["Our DFT code, r²SCAN single point with Bader charges (4 atoms, 2,304 k-points, spin-polarised): 1.9 min on 16 vCPUs (Intel Xeon)."]}}